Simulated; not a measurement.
{"formula": "Rb2Cr2O(AsO4)2", "space_group": "Pnma", "property": "band gap", "method": {"name": "HSE06, without phonons or spin–orbit coupling", "program": "dft", "known_error": "In our tests on 44 magnetic insulators of 3d metals, HSE06 missed the measured gap, mostly an edge of absorption, by 0.7 eV on average, and was usually too wide."}, "notes": ["Excitations within a partly filled d shell can absorb light far below this gap.", "Coordinates of k are in the reciprocal axes of the conventional cell.", "The remaining notes are on the crystal's structure and ground state.", "r²SCAN+U can choose the wrong magnetic order, or give one to a crystal that really has none."], "caution": "The crystal's structure or ground state is in some doubt; see the notes after the results.", "structure": {"cell": {"a": 8.582, "b": 5.678, "c": 18.519}, "sites": [["Rb", "4c", 0.0358, 0.25, 0.2303], ["Rb", "4c", 0.1024, 0.25, 0.6377], ["Cr", "4a", 0, 0, 0], ["Cr", "4c", 0.2229, 0.25, 0.4416], ["As", "4c", 0.1806, 0.25, 0.8601], ["As", "4c", 0.3241, 0.25, 0.0536], ["O", "4c", 0.0055, 0.25, 0.478], ["O", "4c", 0.0366, 0.25, 0.9267], ["O", "4c", 0.0882, 0.25, 0.7821], ["O", "4c", 0.3122, 0.25, 0.1427], ["O", "4c", 0.4465, 0.25, 0.4335], ["O", "8d", 0.2033, 0.5075, 0.3694], ["O", "8d", 0.2293, 0.0038, 0.0198]], "relaxed_in": "r²SCAN+U (U = 1 eV on Cr)", "starting_structure": "a calculated one from the Materials Project"}, "values": {"band_gap_eV": 3.89, "gap_type": "direct", "valence_top_at": "zone-boundary point k = (0, 0.5, 0)", "conduction_bottom_at": "zone-boundary point k = (0, 0.5, 0)", "least_direct_gap_eV": 3.89, "sizes_of_the_largest_moments_within_atomic_spheres_μB": {"Cr": 2.42}}, "ground_state": {"method": "r²SCAN+U", "program": "dft", "energy_above_hull_meV_per_atom": 0, "band_gap_eV": 2.38, "magnetic_order": "ferrimagnetic", "kind_of_order_is_decided_in_this_method": false}, "notes_on_the_results": {"notes": ["Both edges belong to the majority spin.", "The remaining notes are on the crystal's structure and ground state.", "The magnetic order is undecided, since the lowest states are too close to rank with confidence.", "In rougher runs, whose k-points may differ, another magnetic order lies only 1.1 meV per Cr above the one that is given, and has a gap in r²SCAN+U that is about 0.4 eV wider.", "In its magnetic order, a distortion shifts atoms by up to 0.01 Å, which is averaged out in the structure that is given."]}, "run_times": {"this_property": ["HSE06 single point with band energies (60 atoms, 6 k-points, bands at 7 k-points, spin-polarised): 5.1 min on 32 vCPUs (Intel Xeon)."]}}